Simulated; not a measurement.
{"formula": "Mg3Al2Si3O12", "space_group": "Ia-3d", "property": "relaxed structure and ground state", "method": {"name": "MS2", "program": "VASP 6.6.1", "in_general": "The crystal is relaxed with density functional theory in VASP, a plane-wave PAW code, using MS2, a meta-GGA functional, with spin. DFT starts from a learned potential's guess (PET-MAD or PET-OMat) where that lies near the starting structure, and from the starting structure too where the guess goes far. A few collinear magnetic orders are tried wherever a moment survives, and the relaxation keeps the starting symmetry unless such an order lowers it. All this is at 0 K, for perfectly ordered crystals, without zero-point energy, spin–orbit coupling, a Hubbard U or long-range dispersion forces. VASP gives the energies, forces and stresses, and our own optimiser moves the atoms and the cell, with the stress corrected for the finite cutoff. In our tests, runs on one structure settled in states up to 0.17 eV per atom apart, and volumes were up to 8% too small."}, "structure": {"cell": {"a": 11.432}, "sites": [["Mg", "24c", 0.125, 0, 0.25], ["Al", "16a", 0, 0, 0], ["Si", "24d", 0.375, 0, 0.25], ["O", "96h", 0.0326, 0.5509, 0.3467]], "relaxed_in": "MS2", "starting_structure": "a measured one from the Crystallography Open Database", "before_relaxation": {"space_group": "Ia-3d", "cell": {"a": 11.454}, "sites": [["Mg", "24c", 0.125, 0, 0.25], ["Al", "16a", 0, 0, 0], ["Si", "24d", 0.375, 0, 0.25], ["O", "96h", 0.0329, 0.5503, 0.3467]]}}, "values": {"volume_Å3_per_atom": 9.34, "density_g_per_cm3": 3.58, "formation_energy_eV_per_atom": -2.936, "band_gap_eV": 5.63, "least_direct_gap_eV": 5.68, "magnetic_order": "none"}, "measured": ["Measured at 300 K: a = 11.454 Å (Pavese et al., American Mineralogist 80, 457, 1995; COD 9001685). The relaxed volume is 0.6% smaller. In the measured cell, the relaxed fractional coordinates put every atom within 0.01 Å of its measured place."], "notes_on_the_results": {"notes": ["Relaxed Mg₃Al₂Si₃O₁₂: space group Ia-3d, 80 atoms in the primitive cell, 9.34 Å³ per atom, 3.58 g/cm³", "Neighbours: Mg has 8 O (4 at 2.19 and 4 at 2.33 Å). Al has 6 O at 1.88 Å [AlO₆ octahedron]. Si has 4 O at 1.64 Å [SiO₄ tetrahedron, angles 100 to 115°]. O has 1 Si at 1.64 Å, 1 Al at 1.88 Å (Si–O–Al 130°) and 2 Mg at 2.19 and 2.33 Å. The shortest Mg–Si distance is 2.86 Å, Mg–Al 3.20 Å, Al–Si 3.20 Å, Mg–Mg 3.50 Å and Si–Si 3.50 Å.", "Formation energy: −2.936 eV per atom, from hcp Mg (space group P6_3/mmc), fcc Al (space group Fm-3m), Si (space group Fd-3m) and O₂ molecules.", "Magnetism: no moments survive from a start with parallel spins.", "Band gap (MS2): 5.63 eV, indirect, from H to Γ. The least direct gap is 5.68 eV, at Γ."]}, "run_times": {"this_calculation": ["The learned potential PET-MAD, first guess at the structure, which DFT may not use (80 atoms): 13 s on 4 vCPUs (Intel Xeon).", "VASP, MS2 single point (80 atoms, 2×2×2 k-mesh, spin-polarised, light settings): 22 min on 4 vCPUs (AMD EPYC).", "VASP, MS2 single point (80 atoms, 3×3×3 k-mesh): 7.7 min on 16 vCPUs (AMD EPYC).", "The learned potential PET-OMat, finite-difference Hessian to precondition DFT's relaxation (80 atoms): 14 s on 4 vCPUs (AMD EPYC).", "VASP, MS2 relaxation (80 atoms, 2×2×2 k-mesh, 3 steps): 13 min on 16 vCPUs (AMD EPYC).", "VASP, MS2 single point with band energies (80 atoms, 3×3×3 k-mesh, bands at 34 k-points): 43 min on 16 vCPUs (AMD EPYC).", "Together these used 18 vCPU-hours."]}}